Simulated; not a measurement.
{"formula": "YZr3", "space_group": "Pmmn", "property": "optical response and colour of a metal", "method": {"name": "r²SCAN", "program": "dft", "known_error": "In our tests on 21 metals, its reflectance near 633 nm missed the measured one by 4 percentage points in the median, but by 19 to 28 in copper, TiN and AuAl₂, and in an earlier test by 38 in VN."}, "notes": ["The spectrum is that of independent particles, without local fields or spin–orbit coupling. The free electrons' damping isn't calculated, but taken as 0.1 eV. The transitions between bands are smeared by 0.1 eV, and their lifetimes, which would smooth peaks and dips, are left out.", "A reflectance is a flat surface's at normal incidence, and the colour is that of its mirror reflection in daylight. They and ε are means over polarisations. The film is free-standing and has that mean ε, and the sunlight is AM1.5G. The sphere is far smaller than the wavelength, and a value for a range is a mean over photon energy.", "The lowest plasmon is taken as the first energy at which ε₁ rises through zero with an ε₂ under 2, or under 5 if that zero is sharp. The strongest peak of energy loss can lie far higher. Over 8 eV ε₁ often grazes zero, so the plasmon can be many eV wide, and another zero could have counted. Its energy hasn't been tested against measurement."], "values": {"unscreened_plasma_energy_of_free_electrons_eV": 3.05, "least_unscreened_plasma_energy_over_polarisations_eV": 2.64, "polarisation_of_plasmon_and_onset": "along c", "lowest_plasmon_eV": 9.28, "interband_onset_eV": null, "reflectance_percent": {"450 nm": 60, "550 nm": 60, "633 nm": 60, "650 nm": 60}, "permittivity_at_633_nm": {"ε1": -2.2, "ε2": 28}, "interband_ε2": {"0.5 eV": 65, "0.75 eV": 46, "1 eV": 44, "1.25 eV": 36, "1.5 eV": 33, "2 eV": 28, "3 eV": 15, "5 eV": 5.8}, "plasmonic_quality_−ε1/ε2_at_633_nm": 0.08, "colour_CIELAB": {"L*": 82, "a*": 1, "b*": 0, "C*": 1}, "sunlight_absorbed_by_an_opaque_piece_percent": 39, "daylight_through_a_10_nm_film_percent": 18, "width_of_hyperbolic_range_eV": 0.0, "absorption_of_a_small_sphere_in_water_um2_per_um3": {"400 to 700 nm": 13, "700 to 1350 nm": 4.2}, "mean_interband_ε2_from_800_to_2500_nm": 43}, "structure": {"origin_choice": 2, "cell": {"a": 5.217, "b": 6.683, "c": 5.819}, "sites": [["Y", "2a", 0.25, 0.25, 0.1565], ["Zr", "2b", 0.25, 0.75, 0.1889], ["Zr", "4e", 0.25, 0.0052, 0.6588]], "relaxed_in": "r²SCAN", "starting_structure": "a calculated one from the Open Quantum Materials Database"}, "ground_state": {"method": "r²SCAN", "program": "dft", "energy_above_hull_meV_per_atom": 77, "magnetic_order": "none"}, "notes_on_the_results": {"notes": ["The free electrons' plasma energy is 3.05 eV (2.6 along a, 3.2 along b and 3.3 along c). The plasmon is given for light polarised along c, where the crystal conducts best. That polarisation's ε₁ first rises through zero at 0.85 eV, but with an ε₂ of 40 that is too damped to count as a plasmon. The lowest zero that is sharp, or has little loss, is the plasmon at 9.28 eV.", "For light polarised along c, the ε₂ of the transitions between bands is already over 1 at 0.3 eV, the lowest energy that is looked at, so no onset is given. A clear window, in which it stays under 1 just above the plasmon, is looked for only where the plasmon lies under 5 eV.", "At 633 nm, by axis, ε is −12 + 31i along a, 2.4 + 28i along b and 2.6 + 25i along c. Depending on the polarisation, it reflects 68% along a, 58% along b and 55% along c, a contrast of 12 points by the unrounded values.", "The absorption of a small sphere of it in water has no strong, clear peak between 0.5 and 5 eV, but rises to 91 μm² per μm³ by 5 eV. The sphere's plasmon needs ε₁ near −3.5 and a small ε₂.", "From 1.52 eV to 2.06 eV, ε₁ is negative for one polarisation and positive for another, and that is the widest of several such stretches. But to count as hyperbolic it has to be larger in size than ε₂ in both, and no such range is 0.05 eV wide. Within that stretch it comes nearest at 1.80 eV, where ε is −10 + 37i along a, 4.5 + 26i along b and 2.6 + 23i along c."]}, "run_times": {"this_property": ["r²SCAN single point with independent-particle optics (8 atoms, 300 k-points, 150-point k-mesh for the optics, 145 bands, k·p interpolation between the k-points): 2.6 min on 4 vCPUs (Intel Xeon)."]}}